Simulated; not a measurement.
{"material": "amorphous Al₉₄Te₆ oxide", "family": "optical oxide films and glasses", "design": {"base": "Al", "second": "Te", "second_percent": 6, "third": null, "third_percent": 0, "fourth": null, "fourth_percent": 0}, "nominal_atomic_percent": {"Al": 37.15, "O": 60.47, "Te": 2.37}, "method": "One cell of this glass, which learned potentials quenched from the melt and DFT then relaxed. One cell's values scatter about the glass's. Springs kept the hot anions from pairing. So fast a quench leaves more disorder than a real glass has, and the composition may really crystallise or unmix. VASP then calculated the cells in r²SCAN+rVV10 at one k-point, without spin. A cell counts as relaxed if no force is over 0.15 eV/Å. A learned potential proposes how the ions follow a strain or a field, and directions in which it slides are pinned. That can leave one cell's modulus a fifth too high. The moduli are Voigt's averages, an upper bound. Neighbours are counted within 1.32 times the cation's usual distance to its three nearest anions, and their means are over the cations. The mean bond length averages each kind of bond's median. The formation energy is from the elements' crystals and molecules, whose runs had their own cutoff and k-meshes, with no correction. The electrons' responses are plain r²SCAN's. The spectrum is of independent electrons on a finer mesh, with the empty bands raised by HSE06's shift. Tauc's line is fitted where α is 30,000 to 100,000 per cm, and no gap is given where it ends well below the cells' lowest transitions. The index is at 633 nm, from ε∞ in a finite field, with that spectrum's dispersion.", "check_against_measurements": {"summary": "Against measurements on dense films and bulk glasses of oxides and oxynitrides, this method's mean error, and its root-mean-square error in a change, were: density 1% low and 5% (45 cases); Young's modulus 18% low and 21% (29 cases); index 1% high and 3% (34 cases); dielectric constant κ 3% low and 37% (76 cases); Tauc gap 13% low and 23% (31 cases, and 1 with no value). Over amorphous materials of all sorts, they were 1% high and 2% for 50 bond lengths, and 1% high and 13% for 53 coordination numbers. No formation energy or thermal conductivity was compared.", "properties": {"density": {"bar": "met", "least_change_taken_as_resolved": "12%"}, "Young's modulus": {"bar": "missed, with an error in a change of 21% (23% among films), against a bar of 11% and 64% for predicting no change", "least_change_taken_as_resolved": "26%"}, "refractive index": {"bar": "missed, with an error in a change of 4.1% among films, against a bar of 3.5% and 19% for predicting no change", "least_change_taken_as_resolved": "7%"}, "dielectric constant κ": {"bar": "missed, with an error in a change of 37% (45% among films), against a bar of 15% and 90% for predicting no change", "least_change_taken_as_resolved": "57%"}, "Tauc gap": {"bar": "missed, with an error in a change of 23%, against a bar of 9% and 39% for predicting no change", "least_change_taken_as_resolved": "26%"}, "mean bond length": {"bar": "missed, with an error in a change of 2.7% among films, against a bar of 2% and 22% for predicting no change", "least_change_taken_as_resolved": "4%"}, "mean coordination number": {"bar": "missed, with an error in a change of 13% (15% among films), against a bar of 10% and 69% for predicting no change", "least_change_taken_as_resolved": "17%"}}}, "atoms_in_the_cell": {"Al": 38, "O": 61, "Te": 2}, "density_g_per_cm3": 3.434, "youngs_modulus_gpa": 163.246, "mean_coordination": 4.775, "mean_bond_length_angstrom": 1.84, "formation_energy_ev_per_atom": -3.083, "static_dielectric_constant": 9.709, "refractive_index": 1.722, "tauc_gap_ev": 5.409, "bulk_modulus_gpa": 111.703, "shear_modulus_gpa": 64.964, "electronic_dielectric_constant": 2.909, "hse06_gap_between_levels_at_gamma_ev": 5.241, "failures": [], "structure_from_the_learned_potential": {"cubic_cell_side_angstrom": 10.313, "positions_angstrom": {"Al": [[0.039, 7.807, 9.223], [8.805, 0.669, 2.819], [9.4, 2.004, 0.188], [1.373, 3.644, 1.815], [5.217, 6.527, 7.866], [2.227, 5.387, 8.158], [6.466, 2.219, 0.629], [6.349, 4.026, 8.6], [6.236, 7.905, 5.688], [9.317, 4.869, 9.268], [4.442, 3.586, 2.543], [7.659, 7.463, 8.881], [0.496, 0.476, 4.703], [9.97, 3.377, 4.462], [9.396, 1.499, 7.251], [5.131, 4.031, 5.812], [6.158, 5.461, 3.826], [2.596, 2.606, 4.681], [3.877, 10.154, 5.044], [6.995, 2.526, 4.41], [6.269, 9.13, 0.935], [6.147, 5.612, 0.77], [6.102, 10.052, 3.614], [8.888, 9.251, 6.607], [4.268, 0.747, 1.846], [3.778, 2.249, 7.676], [3.457, 6.757, 5.161], [0.98, 9.985, 1.103], [8.854, 6.65, 4.971], [3.055, 8.784, 2.473], [0.08, 8.073, 3.438], [1.335, 2.876, 9.114], [1.122, 5.585, 5.145], [7.396, 7.528, 2.608], [8.173, 4.227, 6.222], [3.003, 5.942, 2.111], [8.557, 3.986, 2.155], [2.998, 7.424, 9.834]], "O": [[3.634, 8.99, 9.214], [5.437, 2.317, 8.387], [5.619, 9.519, 5.208], [7.407, 9.392, 2.38], [10.113, 1.741, 3.736], [3.854, 2.801, 5.934], [4.598, 5.374, 4.78], [8.09, 8.222, 5.466], [3.796, 0.294, 6.868], [4.686, 5.26, 1.99], [8.059, 4.39, 8.04], [4.573, 7.384, 6.364], [1.191, 8.535, 2.192], [10.235, 0.141, 6.353], [1.327, 3.73, 5.058], [9.817, 9.68, 3.775], [9.091, 6.604, 9.733], [10.12, 1.895, 8.776], [9.227, 8.25, 7.971], [3.209, 8.598, 4.285], [1.01, 2.492, 0.532], [7.245, 5.28, 2.241], [3.786, 6.197, 8.896], [2.645, 0.106, 1.637], [2.301, 5.951, 6.416], [2.792, 3.133, 2.972], [2.503, 1.28, 8.721], [6.301, 3.915, 0.061], [2.209, 0.854, 4.826], [4.842, 2.354, 1.43], [9.056, 3.846, 0.358], [2.355, 6.132, 3.761], [9.747, 0.514, 1.241], [10.281, 4.147, 2.749], [5.691, 3.539, 3.772], [7.917, 2.186, 1.755], [8.263, 3.6, 3.935], [0.611, 4.527, 8.65], [7.241, 9.058, 9.7], [5.698, 0.461, 0.37], [8.974, 7.055, 3.147], [6.192, 7.284, 3.871], [7.625, 1.613, 9.591], [6.685, 3.117, 6.031], [2.098, 4.989, 1.038], [7.405, 0.906, 4.012], [2.802, 3.614, 8.328], [9.282, 2.762, 6.12], [0.329, 7.279, 4.975], [4.598, 0.9, 3.68], [1.517, 6.956, 8.973], [7.997, 0.363, 7.317], [9.685, 5.143, 5.534], [6.625, 7.659, 7.463], [4.899, 9.352, 2.196], [6.415, 7.377, 1.158], [3.29, 7.469, 1.258], [5.341, 4.812, 7.376], [7.312, 5.632, 5.313], [0.882, 9.284, 9.804], [6.403, 6.139, 9.334]], "Te": [[2.42, 9.812, 8.032], [6.467, 0.369, 8.64]]}}, "structure_relaxed_by_dft": {"cubic_cell_side_angstrom": 10.295, "positions_angstrom": {"Al": [[0.042, 7.793, 9.21], [8.79, 0.646, 2.81], [9.384, 1.991, 0.184], [1.368, 3.637, 1.812], [5.204, 6.527, 7.848], [2.225, 5.373, 8.16], [6.451, 2.216, 0.621], [6.334, 4.052, 8.596], [6.222, 7.898, 5.684], [9.302, 4.856, 9.256], [4.427, 3.582, 2.532], [7.643, 7.451, 8.875], [0.498, 0.469, 4.689], [9.948, 3.364, 4.446], [9.376, 1.492, 7.237], [5.118, 4.027, 5.8], [6.149, 5.455, 3.824], [2.589, 2.603, 4.676], [3.877, 10.145, 5.047], [6.973, 2.508, 4.389], [6.262, 9.116, 0.938], [6.121, 5.603, 0.768], [6.099, 10.012, 3.61], [8.883, 9.228, 6.592], [4.278, 0.745, 1.827], [3.781, 2.248, 7.674], [3.443, 6.748, 5.151], [0.985, 9.978, 1.094], [8.835, 6.643, 4.967], [3.053, 8.775, 2.47], [0.103, 8.047, 3.435], [1.343, 2.864, 9.104], [1.116, 5.568, 5.149], [7.392, 7.48, 2.582], [8.155, 4.212, 6.204], [2.985, 5.939, 2.102], [8.539, 3.978, 2.149], [2.992, 7.424, 9.819]], "O": [[3.615, 8.993, 9.197], [5.438, 2.327, 8.384], [5.611, 9.508, 5.212], [7.409, 9.361, 2.369], [10.094, 1.73, 3.717], [3.839, 2.804, 5.929], [4.585, 5.369, 4.763], [8.068, 8.208, 5.459], [3.79, 0.303, 6.869], [4.669, 5.254, 1.976], [8.049, 4.383, 8.025], [4.563, 7.374, 6.35], [1.193, 8.521, 2.176], [10.218, 0.138, 6.339], [1.317, 3.718, 5.053], [9.803, 9.65, 3.768], [9.072, 6.591, 9.726], [10.104, 1.889, 8.757], [9.211, 8.223, 7.955], [3.205, 8.587, 4.28], [1.007, 2.476, 0.539], [7.236, 5.296, 2.241], [3.789, 6.197, 8.888], [2.649, 0.109, 1.623], [2.299, 5.93, 6.415], [2.779, 3.133, 2.967], [2.486, 1.279, 8.697], [6.295, 3.914, 0.072], [2.209, 0.853, 4.822], [4.822, 2.361, 1.411], [9.039, 3.831, 0.358], [2.339, 6.121, 3.754], [9.72, 0.501, 1.229], [10.26, 4.142, 2.742], [5.682, 3.542, 3.752], [7.895, 2.179, 1.758], [8.239, 3.594, 3.929], [0.61, 4.51, 8.638], [7.233, 9.05, 9.686], [5.687, 0.458, 0.383], [8.973, 7.041, 3.143], [6.19, 7.278, 3.861], [7.614, 1.593, 9.58], [6.667, 3.105, 6.01], [2.083, 4.985, 1.027], [7.398, 0.89, 4.002], [2.813, 3.615, 8.333], [9.259, 2.75, 6.099], [0.331, 7.277, 4.992], [4.601, 0.902, 3.669], [1.514, 6.936, 8.967], [7.98, 0.351, 7.308], [9.662, 5.133, 5.522], [6.605, 7.667, 7.462], [4.896, 9.329, 2.2], [6.393, 7.363, 1.141], [3.291, 7.463, 1.257], [5.335, 4.816, 7.354], [7.294, 5.626, 5.31], [0.883, 9.272, 9.777], [6.396, 6.111, 9.308]], "Te": [[2.407, 9.804, 8.011], [6.463, 0.367, 8.62]]}}, "run_times": ["melt and quench on the learned potential PET-MAD-S 1.6 (with VASP's single points, to correct its pressure), 6 runs (99 to 101 atoms): 6,339 to 8,358 s each on 4 vCPUs (AMD EPYC).", "r²SCAN+rVV10 relaxation in VASP, 6 runs (99 to 101 atoms): 328 to 1,816 s each on 16 vCPUs (AMD EPYC).", "r²SCAN response to a field in VASP, 4 runs (99 to 101 atoms): 599 to 910 s each on 16 vCPUs (AMD EPYC).", "r²SCAN+rVV10 force constants in VASP, 4 runs (99 to 101 atoms): 339 to 673 s each on 16 vCPUs (AMD EPYC).", "r²SCAN+rVV10 elastic constants in VASP, 6 runs (99 to 101 atoms): 600 to 800 s each on 16 vCPUs (AMD EPYC).", "HSE06 levels in VASP, 4 runs (99 to 101 atoms): 74 to 117 s each on 16 vCPUs (AMD EPYC, Intel Xeon).", "r²SCAN optical spectrum in VASP, 4 runs (99 to 101 atoms): 341 to 691 s each on 16 vCPUs (AMD EPYC)."]}